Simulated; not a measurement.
{"formula": "BaTiO3", "space_group": "P2_1/m", "property": "lattice thermal conductivity", "of": {"temperature_K": 300}, "method": {"name": "the phonons' Boltzmann equation with three-phonon, four-phonon and isotope scattering, and wave-like tunnelling between branches, on forces from r²SCAN", "program": "The DFT code, phono3py 4.13 and FourPhonon 1.3, with our own scripts for the force constants", "known_error": "In our tests near 300 K, some in PBEsol, crystals that were too anharmonic for this method or had imaginary modes came out at 0.3 to 4 times the measured value."}, "notes": ["The crystal is taken as perfectly ordered, and any mixing of its elements on one kind of site, as in a solid solution, would usually lower the conductivity, and greatly if their masses differ widely.", "An element's sites are numbered in the order in which the structure lists them.", "Wavevectors q are in the reciprocal axes of the conventional cell.", "The remaining notes are on the crystal's structure and ground state.", "The crystal lies 74 meV per atom above another structure of this formula, a measured one (COD 9016624) in space group R3m.", "In a wide-gap oxide of Ti, V, Nb, Ta, Mo or W, the gap in r²SCAN is typically 0 to 15% below the measured edge of absorption, by our tests."], "caution": "Some of these results are doubtful; see the notes after them.", "values": {"conductivity_W_per_m_K": null}, "structure": {"cell": {"a": 5.666, "b": 5.338, "c": 6.727, "beta": 109.06}, "sites": [["Ba", "2e", 0.0494, 0.25, 0.252], ["Ti", "2e", 0.4199, 0.25, 0.9082], ["O", "2e", 0.183, 0.25, 0.6616], ["O", "4f", 0.3151, 0.5022, 0.0636]], "relaxed_in": "r²SCAN", "starting_structure": "a calculated one from the Alexandria database"}, "ground_state": {"method": "r²SCAN", "program": "dft", "energy_above_hull_meV_per_atom": 74, "magnetic_order": "none"}, "notes_on_the_results": {"notes": ["The conductivity isn't settled, since at 300 K the calculated widths of its phonons are on average 8.5% of their frequencies, and we trust this perturbation theory only up to 8%. Without four-phonon scattering, whose calculated rates are unsure once they are so high, the mean width would be 4.7%. The fitted force constants give no imaginary phonon.", "The solution itself came to 1.97 W/(m K), as a mean over directions. That and the figures below may be far off, and count as no values. In our tests, crystals that were too anharmonic mostly came out at 0.4 to 0.9 times their measured conductivities, but CuI at 4 times. The force constants were fitted to the forces in 142 randomly displaced supercells, with Born charges found by perturbation theory with r²SCAN.", "By direction, the solution came to 0.97 W/(m K) along a, 3.75 along b and 1.11 along c, and its principal values are 0.95, 1.20 and 3.75. The lowest lies 18° from a.", "The heat capacity is 1.68 MJ/(m³ K). In displacements as large as classical thermal motion's, the cubic forces are 14% of the harmonic ones. The strongest bonds set that figure, which says little of a loosely held atom. Over all the modes, most of which carry little heat, the phonons' widths are on average 8.5% of their frequencies, and would be 4.7% without four-phonon scattering. Four-phonon collisions make 24% of the scattering of those that carry the heat.", "Half of the heat is carried by phonons below 254 cm⁻¹, and nine tenths below 538, in a spectrum that reaches 858. Half is carried by free paths of over 2.9 nm, in modes that hold 5.0% of the heat capacity. Half is carried by phonons that are faster than 3.1 km/s, and half by those that live longer than 0.64 ps. These medians follow whichever modes still carry the heat, so more scattering can raise them. Those figures are of the mean over directions. In the worst one, half of the heat is carried by modes that hold 0.40% of the heat capacity, and the carriers' velocities have a median component that way of 1.9 km/s, and their lifetimes a median of 2.4 ps. In the best, those are 4.5%, 3.6 km/s and 0.55 ps.", "By frequency, in steps of 100 cm⁻¹ from zero, the shares of the heat are 32, 10, 13, 16, 16, 8 and 5%, with 2% above 700. By branch, counted from the lowest at each wavevector, the first 6 carry 6, 15, 6, 1, 2 and 2%, and the other 24 together 67%.", "These are the 8 modes with the largest shares of the heat on this mesh of 891 wavevectors, each with its number of equivalent wavevectors, its frequency, speed and lifetime, and their joint share: branch 2 at q = (1/9, 0, −1/9), ×2, 16 cm⁻¹, 2.6 km/s, 59 ps, 2.2%; branch 2 at q = (1/9, 1/11, 0), ×4, 29 cm⁻¹, 3.2 km/s, 16 ps, 1.5%; branch 2 at q = (0, 1/11, 1/9), ×4, 26 cm⁻¹, 3.1 km/s, 14 ps, 1.2%; branch 2 at q = (0, 1/11, 0), ×2, 15 cm⁻¹, 2.7 km/s, 34 ps, 1.2%; branch 1 at q = (1/9, 0, 0), ×2, 14 cm⁻¹, 2.6 km/s, 28 ps, 1.1%; branch 3 at q = (0, 0, 1/9), ×2, 27 cm⁻¹, 4.5 km/s, 10 ps, 1.0%; branch 23 at q = (0, 1/11, 1/9), ×4, 527 cm⁻¹, 26 km/s, 0.40 ps, 1.0%; branch 2 at q = (1/9, 1/11, −1/9), ×4, 30 cm⁻¹, 3.1 km/s, 11 ps, 0.9%. The modes nearest Γ also stand for the longer waves that the mesh misses, so their shares, and those of the lowest frequencies, depend on the mesh. The four-phonon rates are sampled at random, so the lifetime and share of a mode that is scattered mostly that way can be far off.", "It would be 44% higher without four-phonon scattering, 1% higher with one isotope of each element, and the same by relaxation times. Tunnelling between modes gives 16% of it, or 0.31 W/(m K), which is left out of the shares of the heat above. Our own correction for the longest sound waves, which phono3py's mesh samples poorly, gives 5% of the conductivity. In grains of 100 nm, whose walls scatter every phonon, it is 1.82 W/(m K), or 92% as much. That includes 0.31 W/(m K) of tunnelling, which was calculated again with the walls' scattering added to the modes' widths. Of the heat in those grains, tunnelling aside, half is carried below 286 cm⁻¹ and nine tenths below 550, and the lowest three branches carry 23%. With tunnelling, the conductivity within such a grain is 0.84 W/(m K) along a, 3.60 along b and 0.93 along c. Tunnelling isn't calculated again for the mean values without four-phonon scattering and with one isotope of each element, but is held at 0.31 W/(m K).", "By the fitted force constants, the lowest optical mode at Γ is 45 cm⁻¹, moving the atoms mostly along b, with 65% of its kinetic energy on O (51% on O1 and 14% on O2), 24% on Ba and 11% on Ti; and the lowest mode of the waves that double the cell, at q = (0, 0, 1/2), is 27 cm⁻¹, moving the atoms mostly along a, with 59% of its kinetic energy on Ba, 21% on Ti and 20% on O (15% on O2). Under 40 cm⁻¹ the fit can be off by tens of cm⁻¹, and can hide a weak instability. A mode can be low because its atoms are heavy, so these shares needn't show which atom is held most loosely.", "At 300 K its phonons are strongly damped. Heat then also shifts their frequencies, which is left out, and can change the value by a third or more.", "A separate calculation of its harmonic spectrum, by frozen waves, found no imaginary mode at its own wavevectors."]}, "run_times": {"this_property": ["Drawing of randomly displaced supercells: 2 s on 4 vCPUs (AMD EPYC).", "r²SCAN single point, 34 runs (50 atoms): from 6 s (6 k-points) to 12 s (2×2×2 k-mesh) on 16 vCPUs (AMD EPYC), summing to 4.9 min.", "r²SCAN single point, 112 runs: from 10 s (30 atoms, 4 k-points) to 27 s (40 atoms, 2×2×2 k-mesh) on 4 vCPUs (AMD EPYC), summing to 35 min.", "r²SCAN DFPT permittivity and Born charges with their ground state (10 atoms, 60 k-points, further k-points of its own for the field's response): 10 s on 16 vCPUs (AMD EPYC).", "phono3py and FourPhonon, phonon Boltzmann transport with three-phonon scattering and randomly sampled four-phonon processes, after a fit of force constants to given forces (10 atoms, 891 three-phonon q-points): 4.5 min on 16 vCPUs (AMD EPYC).", "Together these used 4.9 vCPU-hours."]}}